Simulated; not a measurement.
{"formula": "BaMgRh", "space_group": "P4/nmm", "property": "optical response and colour of a metal", "method": {"name": "r²SCAN", "program": "dft", "known_error": "In our tests on 21 metals, its reflectance near 633 nm missed the measured one by 4 percentage points in the median, but by 19 to 28 in copper, TiN and AuAl₂, and in an earlier test by 38 in VN."}, "notes": ["The spectrum is that of independent particles, without local fields or spin–orbit coupling. The free electrons' damping isn't calculated, but taken as 0.1 eV. The transitions between bands are smeared by 0.1 eV, and their lifetimes, which would smooth peaks and dips, are left out.", "A reflectance is a flat surface's at normal incidence, and the colour is that of its mirror reflection in daylight. They and ε are means over polarisations. The film is free-standing and has that mean ε, and the sunlight is AM1.5G. The sphere is far smaller than the wavelength, and a value for a range is a mean over photon energy. The dip is the lowest clear local minimum from 390 to 750 nm, and its place is only rough.", "The lowest plasmon is taken as the first energy at which ε₁ rises through zero with an ε₂ under 2, or under 5 if that zero is sharp. The strongest peak of energy loss can lie far higher."], "structure": {"origin_choice": 2, "cell": {"a": 4.273, "c": 8.631}, "sites": [["Ba", "2c", 0.25, 0.25, 0.3268], ["Mg", "2a", 0.75, 0.25, 0], ["Rh", "2c", 0.25, 0.25, 0.8034]], "relaxed_in": "r²SCAN", "starting_structure": "a calculated one from the Alexandria database"}, "values": {"unscreened_plasma_energy_of_free_electrons_eV": 3.6, "least_unscreened_plasma_energy_over_polarisations_eV": 2.35, "polarisation_of_plasmon_and_onset": "across c", "lowest_plasmon_eV": 7.48, "interband_onset_eV": null, "reflectance_percent": {"450 nm": 52, "550 nm": 51, "633 nm": 57, "650 nm": 57}, "permittivity_at_633_nm": {"ε1": -3.4, "ε2": 20}, "dip_in_reflectance": {"wavelength_nm": 410, "reflectance_percent": 49}, "interband_ε2": {"0.5 eV": 40, "0.75 eV": 19, "1 eV": 18, "1.25 eV": 18, "1.5 eV": 19, "2 eV": 18, "3 eV": 11, "5 eV": 2.4}, "plasmonic_quality_−ε1/ε2_at_633_nm": 0.17, "colour_CIELAB": {"L*": 78, "a*": 3, "b*": 1, "C*": 3}, "sunlight_absorbed_by_an_opaque_piece_percent": 45, "daylight_through_a_10_nm_film_percent": 28, "width_of_hyperbolic_range_eV": 0.0, "absorption_of_a_small_sphere_in_water_um2_per_um3": {"400 to 700 nm": 19, "700 to 1350 nm": 6.7}, "mean_interband_ε2_from_800_to_2500_nm": 21}, "ground_state": {"method": "r²SCAN", "program": "dft", "energy_above_hull_meV_per_atom": 54, "magnetic_order": "none"}, "notes_on_the_results": {"notes": ["The free electrons' plasma energy is 3.60 eV (4.1 across c and 2.3 along c). The plasmon is given for light polarised across c, where the crystal conducts best. That polarisation's ε₁ first rises through zero at 1.11 eV, but with an ε₂ of 19 that is too damped to count as a plasmon. The lowest zero that is sharp, or has little loss, is the plasmon at 7.48 eV. By axis, the lowest plasmons are: 7.48 eV (a zero at 1.11 eV is too damped) across c and none under 8 eV (a zero at 0.41 eV is too damped) along c.", "Up to 8 eV, the mean ε₂ of the transitions between bands has local peaks of 22 at 1.8 eV and 2.5 at 6.3 eV. For light polarised across c, the ε₂ of the transitions between bands is already over 1 at 0.3 eV, the lowest energy that is looked at, so no onset is given. A clear window, in which it stays under 1 just above the plasmon, is looked for only where the plasmon lies under 5 eV.", "At 633 nm, depending on the polarisation, it reflects 58% across c and 54% along c, a contrast of 5 points by the unrounded values.", "Between 0.5 and 5 eV, a small sphere of it in water absorbs with its most prominent peak at 4.81 eV, where its cross-section for each volume is 180 μm² per μm³ and ε is −3.1 + 2.7i for the polarisation that absorbs most. The sphere's plasmon needs ε₁ near −3.5 and a small ε₂.", "From 6.70 eV to 7.46 eV, ε₁ is negative for one polarisation and positive for another, and that is the widest of several such stretches. But to count as hyperbolic it has to be larger in size than ε₂ in both, and no such range is 0.05 eV wide. Within that stretch it comes nearest at 6.95 eV, where ε is −0.46 + 1.9i across c and 0.50 + 2.0i along c."]}, "run_times": {"this_property": ["r²SCAN single point with independent-particle optics (6 atoms, 384 k-points, 192-point k-mesh for the optics, 102 bands, k·p interpolation between the k-points): 51 s on 4 vCPUs (AMD EPYC)."]}}